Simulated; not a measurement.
{"formula": "BiFeO3", "space_group": "R3c", "property": "relaxed structure and ground state", "method": {"name": "HSEsol", "program": "dft", "in_general": "The crystal is relaxed with density functional theory in a plane-wave PAW code, using HSEsol, a hybrid of PBEsol with a quarter of exact exchange at short range, with spin. DFT starts from a learned potential's guess (PET-MAD or PET-OMat) where that lies near the starting structure, and from the starting structure too where the guess goes far. A few collinear magnetic orders are tried wherever a moment survives, and the relaxation keeps the starting symmetry unless such an order lowers it. All this is at 0 K, for perfectly ordered crystals, without zero-point energy, spin–orbit coupling, a Hubbard U or long-range dispersion forces. Here r²SCAN relaxes each crystal first and searches its magnetic orders. HSEsol then relaxes it again on a coarser k-mesh, and its energy is corrected to the usual mesh by the change that r²SCAN shows between the two. In HSE06, where we tested it, that leaves an error of about 2 meV per atom in an insulator, and up to 20 in a metal. Where both functionals give a crystal no moments and a gap of over 0.15 eV, and r²SCAN shows that the coarser mesh displaces its structure, that is corrected in the same way.", "caveats": ["Spin–orbit coupling, which is left out, may narrow this gap. In our tests on 266 insulators with bismuth, pooled over methods from PBE and r²SCAN to hybrids and G₀W₀, it took 0.45 eV off the gap in the median, and up to 1.7.", "HSEsol keeps HSE06's screening length, which HSE06's authors chose partly by its agreement with 13 solids' measured band gaps, and this crystal may have been among them."]}, "structure": {"cell": {"a": 5.526, "c": 13.739}, "sites": [["Bi", "6a", 0, 0, 0], ["Fe", "6a", 0, 0, 0.2211], ["O", "18b", 0.1114, 0.3521, 0.2849]], "relaxed_in": "HSEsol", "starting_structure": "a measured one from the Crystallography Open Database", "before_relaxation": {"space_group": "R3c", "cell": {"a": 5.579, "c": 13.869}, "sites": [["Bi", "6a", 0, 0, 0], ["Fe", "6a", 0, 0, 0.2202], ["O", "18b", 0.1136, 0.3514, 0.2852]]}}, "values": {"volume_Å3_per_atom": 12.11, "density_g_per_cm3": 8.58, "formation_energy_eV_per_atom": -1.477, "band_gap_eV": 3.44, "least_direct_gap_eV": 3.44, "magnetic_order": "antiferromagnetic", "net_spin_moment_μB_per_formula_unit": 0.0, "largest_atomic_spin_moment_μB": 3.9}, "measured": ["Measured at 298 K: a = 5.579 Å and c = 13.869 Å (Palewicz et al., Acta Crystallographica B, 2007; COD 2102909). The relaxed volume is 2.8% smaller. In the measured cell, the relaxed fractional coordinates put every atom within 0.02 Å of its measured place."], "notes_on_the_results": {"notes": ["Relaxed BiFeO₃: space group R3c, 10 atoms in the primitive cell, 12.11 Å³ per atom, 8.58 g/cm³", "Neighbours: Bi has 6 O (3 at 2.24 and 3 at 2.50 Å). Fe has 6 O (3 at 1.93 and 3 at 2.10 Å) [FeO₆ octahedron, angles 80 to 101°]. O has 2 Fe at 1.93 and 2.10 Å and 2 Bi at 2.24 and 2.50 Å. The shortest Bi–Fe distance is 3.04 Å, Bi–Bi 3.93 Å and Fe–Fe 3.93 Å.", "Formation energy: −1.477 eV per atom, from rhombohedral Bi (space group R-3m), ferromagnetic bcc Fe (space group Im-3m) and O₂ molecules.", "Magnetism: antiferromagnetic, with no net moment. Spins are opposed in all of the Fe–Fe pairs at 3.93 Å and in none at 5.53 Å. The spins form alternating (001) layers, 2.3 Å apart. The pairs that O bridges at over 140° are Fe–O–Fe at 3.93 Å (154°), all opposed. The moments within atomic spheres, whose radii are about 0.4 of each atom's shortest bond and so grow with it, are Fe ±3.90, O ±0.06 μB. r²SCAN searched the magnetic orders from seven collinear starts, and its best with opposed spins was then relaxed in HSEsol, as were parallel spins. In HSEsol it lies 207 meV per Fe below them. In r²SCAN itself, the best order with opposed spins lies 280 meV per Fe below parallel spins.", "r²SCAN had relaxed the crystal to 12.45 Å³ per atom.", "Band gap (HSEsol): 3.44 eV, direct, at the zone-boundary point k = (0, 0, 1.5). The valence bands are as high at a point near k = (0.25, 0, 1), to within 0.01 eV. Spin–orbit coupling, which is left out, may narrow this gap. In our tests on 266 insulators with bismuth, pooled over methods from PBE and r²SCAN to hybrids and G₀W₀, it took 0.45 eV off the gap in the median, and up to 1.7. On this structure r²SCAN's gap is 1.89 eV, from a point near k = (0, 0, 1.29) to the zone-boundary point k = (0, 0, 1.5), and its least direct gap is 1.90 eV. Here k is in the reciprocal axes of the conventional cell."]}, "run_times": {"this_calculation": ["r²SCAN single point, 12 runs: from 5 s (10 atoms, 98 k-points, light settings) to 35 s (10 atoms, 7×7×7 k-mesh, spin-polarised) on 4 vCPUs (Intel Xeon), summing to 3.1 min.", "r²SCAN single point, 4 runs (spin-polarised): from 6 s to 32 s (both of those: 20 atoms, 64 k-points, light settings) on 16 vCPUs, summing to 72 s.", "r²SCAN relaxation (10 atoms, 196 k-points, spin-polarised, 8 steps): 12 s on 16 vCPUs (Intel Xeon).", "r²SCAN relaxation (10 atoms, 4×4×4 k-mesh, spin-polarised, 7 steps): 19 s on 4 vCPUs (Intel Xeon).", "HSEsol single point, 4 runs (10 atoms, 50 k-points, spin-polarised): 36 to 95 s each on 16 vCPUs, summing to 3.7 min.", "PBEsol+U single point, 2 runs (10 atoms, spin-polarised): 4 s (3×3×3 k-mesh) and 4 s (25 k-points) on 4 vCPUs (Intel Xeon).", "HSEsol relaxation, 2 runs (10 atoms, 50 k-points, spin-polarised): 5.6 min (7 steps) and 17 min (9 steps) on 16 vCPUs.", "r²SCAN single point with band energies, 3 runs (10 atoms, 7×7×7 k-mesh, spin-polarised): from 8 s (bands at 31 k-points) to 10 s (bands at 89 k-points) on 16 vCPUs, summing to 27 s.", "HSEsol single point with band energies, 2 runs (10 atoms, 4×4×4 k-mesh, bands at 1 k-point, spin-polarised): 51 to 59 s each on 16 vCPUs (Intel Xeon).", "Together these used 8.2 vCPU-hours."]}}